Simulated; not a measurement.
{"film": "amorphous In–Ga–Zn oxide (In:Ga:Zn = 10:1:1)", "defect": "an oxygen vacancy", "method": "Plane-wave PAW DFT in VASP 6.6.1, with the potentials In_d, Ga_d_GW, Zn, O and H, at 450 eV, in a periodic amorphous cell of about 72 metal atoms, made self-consistent at the one k-point (¼, ¼, ¼). Each run begins with a rough one in PBEsol, which in a charged cell gives a BRMIX warning, as it starts from neutral atoms. Every run is a single point at a structure that r²SCAN relaxed in our DFT code, in a cell that a learned potential had quenched. A defect's structure is a minimum from a search about one site. It needn't be the lowest there, nor its charge the stable one. The cell has one defect for about 100 O, and a uniform background cancels any charge. Its O are matched to the perfect film's by the least movement, which also names any vacant site, and a distance from the defect is from the nearest of that site and its H. The O K edge is the absorption of X-rays by one O's 1s electron, in the dipole approximation, as the mean of three polarisations. The cell is made self-consistent, without spin, with a whole 1s electron or half of one taken from that O and from the cell, in the meta-GGA r²SCAN or LAK. With that density held, the empty levels are found at four special k-points. A line's energy is its level, plus the cost in total energy of the whole hole in the same functional, plus one constant for each method, which puts crystalline ZnO's highest peak at 537.6 eV, the median of seven published spectra, which span 1.1 eV. Lines are Gaussians, 1 eV wide at half height, and there are no vibrations or excitations of a second electron. Everything is for 528 to 548 eV. The edge is where the cross-section first reaches 0.25 Mb, the mean energy is weighted by it, and a peak is a maximum that stands out by 3% of the highest. An initial-state shift is the depth of r²SCAN's 1s level with no hole, less the mean in the perfect cell. For that, the levels of the half of the atoms that lie furthest from the defect are aligned with the perfect cell's. The O is the hydroxyl's, or at a vacancy the one within 4 Å whose level the vacancy changes most, up or down. It's compared with the O at the same site of the perfect film. A film's spectrum would be the mean over all its O. The initial-state shifts aren't corrected for the charged defect's periodic images or background. In, Ga and Zn count as bonded to O within 2.65, 2.35 and 2.5 Å, and to H within 2.45, 2.2 and 2.25, and H to O within 1.3.", "film's_making": "The film is modelled by 7 cubic, periodic and stoichiometric cells of 177 atoms, with no surface and no hydrogen of their own. A learned potential cooled each from a melt, at 30 K/ps from 1,900 to 700 K, at no pressure. Most compositions were cooled more slowly, but those like this one then tend to crystallise. 1 more of this film's cells was dropped for beginning to crystallise. r²SCAN relaxed the cells to zero pressure, though a cube keeps a shear stress of about 1 GPa, and aged them: it put a vacancy (neutral, and +2) or a proton at each O, or a hydride beside each metal atom, relaxed, undid that and relaxed again, and kept any form that was over 0.04 eV lower with no O–O or metal–metal bond. A wider search can still find lower ones. A sputtered or ALD film isn't made so, and its structure may differ.", "known_errors": "At three sites in r²SCAN with a whole hole, a 3×3×3 mesh in place of the four k-points changed the cross-section by 1% on average, and moved the edge and peaks by at most 0.1 eV, though a faint peak can come or go. No larger cell was tried, and no second code has repeated a spectrum.", "lab_check": "Six measured peaks of crystalline β-Ga₂O₃, In₂O₃ and Mg(OH)₂ were compared with our nearest ones. On the scale that we had fixed beforehand, from the highest peaks of ZnO and MgO, r²SCAN's with a whole hole were 1.0 eV off on average, or 30% of the peaks' spacing, which misses our bar of 15%. That matched different peaks of MgO, so after seeing the spectra we set the scale here on ZnO alone. On it the miss is 0.5 eV (15%) with a whole hole in either functional, which is no fresh test. Half a hole does as well on the oxides, but gives no separate first peak in the hydroxide. The heights weren't checked, and we found no measured spectrum of a film like these or of a defect.", "series": "O K edges: oxygen vacancies in amorphous In–Ga–Zn oxide (In:Ga:Zn = 10:1:1)", "cell": {"name": "cell 4, site 130", "atoms_with_no_defect": "In60 Ga6 Zn6 O105", "side_Å": 13.36, "film's_density_g/cm³": 6.57}, "charge": "+2", "metals_about_the_vacant_site_in_the_perfect_film": "In3Zn", "atoms_within_4_Å_of_the_defect_or_described_below,_by_their_numbers_in_this_cell,_xyz_in_Å": "the vacant site: 0.00 0.00 0.00; In 39: 1.07 1.41 -1.42; Zn 70: -2.08 -0.55 0.72; O 124: -1.25 0.85 1.75; In 5: 0.50 -2.07 -1.03; O 143: 1.59 1.73 0.69; O 133: -1.33 -2.13 -0.08; O 169: 1.56 -0.57 -2.00; In 18: 0.77 0.89 2.44; O 138: -2.73 0.36 -1.02; O 78: 2.33 -1.85 0.23; O 134: -0.41 2.95 -0.73; O 172: 1.30 -1.04 2.66; Zn 71: -1.57 2.59 0.86; O 175: -0.25 1.48 -3.08; O 142: -0.96 -1.76 -2.86; In 9: -2.85 -1.85 -1.78; In 23: -2.21 1.95 -2.61", "about_this_form": ["A wider search in r²SCAN has since found a lower form at this site and charge."], "O": "atom 169", "is": "the most changed O within 4 Å", "neighbours_(and_how_many_O_each_metal_has)": "In at 2.07 Å (5 O), In at 2.12 Å (5 O), In at 2.16 Å (5 O)", "from_the_defect_Å": 2.6, "in_the_perfect_film": "In at 2.08 Å (5 O), In at 2.14 Å (6 O), In at 2.25 Å (6 O)", "moved_from_there_Å": 0.28, "initial-state_shift_in_r²SCAN_eV": 0.54, "of_which_the_change_from_the_perfect_film_eV": 0.69, "absorption_in_the_perfect_film": {"cross-section_in_Mb_at_every_0.5_eV_from_528_eV": {"r²SCAN, whole hole": "0.00 0.00 0.00 0.02 0.09 0.22 0.41 0.64 0.88 0.93 0.92 0.81 0.58 0.45 0.41 0.36 0.33 0.35 0.41 0.50 0.64 0.78 0.75 0.64 0.58 0.57 0.59 0.56 0.52 0.48 0.46 0.44 0.41 0.42 0.42 0.38 0.34 0.32 0.32 0.32 0.32", "r²SCAN, half a hole": "0.00 0.00 0.01 0.05 0.14 0.27 0.44 0.69 0.94 1.11 1.15 0.97 0.73 0.58 0.48 0.42 0.41 0.44 0.47 0.58 0.76 0.83 0.78 0.71 0.69 0.74 0.75 0.70 0.63 0.59 0.56 0.51 0.50 0.51 0.47 0.43 0.40 0.38 0.38 0.37 0.36", "LAK, whole hole": "0.00 0.00 0.01 0.04 0.12 0.26 0.47 0.69 0.85 0.84 0.84 0.74 0.56 0.45 0.42 0.37 0.33 0.34 0.39 0.48 0.61 0.74 0.73 0.62 0.56 0.55 0.57 0.55 0.51 0.47 0.45 0.44 0.40 0.41 0.42 0.37 0.34 0.32 0.32 0.32 0.31"}, "peaks_in_eV_(and_Mb)": {"r²SCAN, whole hole": "532.3 (0.93), 538.6 (0.79)", "r²SCAN, half a hole": "532.8 (1.16), 538.4 (0.83), 540.8 (0.75)", "LAK, whole hole": "532.1 (0.86), 538.7 (0.76)"}, "edge_eV": {"r²SCAN, whole hole": 530.59, "r²SCAN, half a hole": 530.42, "LAK, whole hole": 530.47}, "mean_energy_eV": {"r²SCAN, whole hole": 538.29, "r²SCAN, half a hole": 538.29, "LAK, whole hole": 538.27}}, "absorption_with_the_defect": {"cross-section_in_Mb_at_every_0.5_eV_from_528_eV": {"r²SCAN, whole hole": "0.00 0.00 0.00 0.02 0.09 0.20 0.43 0.79 1.08 1.13 0.86 0.60 0.43 0.36 0.36 0.36 0.36 0.38 0.39 0.40 0.43 0.50 0.61 0.66 0.62 0.61 0.59 0.61 0.61 0.57 0.49 0.47 0.50 0.47 0.44 0.43 0.40 0.38 0.39 0.38 0.36", "r²SCAN, half a hole": "0.00 0.00 0.01 0.04 0.13 0.29 0.52 0.78 1.13 1.30 1.13 0.84 0.60 0.49 0.46 0.44 0.45 0.45 0.44 0.44 0.48 0.58 0.68 0.68 0.67 0.68 0.71 0.73 0.72 0.63 0.58 0.61 0.60 0.55 0.53 0.48 0.45 0.45 0.44 0.42 0.42", "LAK, whole hole": "0.00 0.00 0.00 0.03 0.12 0.23 0.51 0.89 1.09 0.99 0.71 0.53 0.41 0.35 0.37 0.37 0.36 0.38 0.38 0.38 0.41 0.48 0.58 0.64 0.60 0.59 0.57 0.57 0.58 0.55 0.48 0.47 0.49 0.47 0.44 0.43 0.40 0.38 0.38 0.37 0.36"}, "peaks_in_eV_(and_Mb)": {"r²SCAN, whole hole": "532.3 (1.15), 539.4 (0.66)", "r²SCAN, half a hole": "532.4 (1.30), 541.7 (0.74)", "LAK, whole hole": "532.1 (1.10), 539.4 (0.64)"}, "edge_eV": {"r²SCAN, whole hole": 530.65, "r²SCAN, half a hole": 530.4, "LAK, whole hole": 530.55}, "mean_energy_eV": {"r²SCAN, whole hole": 538.5, "r²SCAN, half a hole": 538.42, "LAK, whole hole": 538.46}}, "change_from_the_perfect_film_eV": {"edge": {"r²SCAN, whole hole": 0.06, "r²SCAN, half a hole": -0.02, "LAK, whole hole": 0.08}, "mean energy": {"r²SCAN, whole hole": 0.22, "r²SCAN, half a hole": 0.13, "LAK, whole hole": 0.2}}, "run_times": ["r²SCAN ground state, with core levels and field gradients, in VASP, 2 runs (176 to 177 atoms): 661 to 1,009 s each on 16 vCPUs (AMD EPYC, Intel Xeon).", "r²SCAN single point with a core hole, and its absorption at that density, in VASP, 2 runs (176 to 177 atoms): 2,724 to 3,001 s each on 16 vCPUs (AMD EPYC).", "r²SCAN single point with half a core hole, and its absorption at that density, in VASP, 2 runs (176 to 177 atoms): 2,703 to 3,072 s each on 16 vCPUs (AMD EPYC, Intel Xeon).", "LAK single point with a core hole, and its absorption at that density, in VASP, 2 runs (176 to 177 atoms): 2,427 to 2,875 s each on 16 vCPUs (AMD EPYC, Intel Xeon).", "LAK ground state, with core levels and field gradients, in VASP, 2 runs (176 to 177 atoms): 692 to 1,038 s each on 16 vCPUs (AMD EPYC, Intel Xeon)."]}